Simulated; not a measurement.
{"material": "amorphous SiO₂/largely crystalline HfO₂ with an oxide layer of 50% Ba and 50% Ta", "family": "dipole layers between amorphous silica and largely crystalline hafnia", "design": {"dopant": "Ta", "codopant": "Ba", "share": 50}, "added_cations_1e14_per_cm2": {"Ba": 3.63, "Ta": 3.63}, "method": "Learned potentials made this structure. NEP89 quenched the two films, and PET-MAD relaxed them, and then, with every mass set to 25 u, melted the middle of the stack at 5000 K, held it at 3200 K for 4.5 ps, cooled it to 1400 K in 9 ps and then to 100 K, and relaxed it. r²SCAN at 500 eV (PAW, Γ point, dipole correction) then relaxed it for up to 12 steps, towards 0.12 eV/Å. Atoms tagged 0 stayed where the potentials put them, and those tagged 2 moved as one body. The undoped stacks' and crystalline oxides' values were calculated beforehand in the DFT code, with the same PAW files. A threshold shift is the vacuum step of a blank, which is the same stack with a layer of HfO₂, less this stack's.", "check_against_measurements": "This method missed its check: for six elements, differences between mean shifts were 0.32 V off, where 0.25 was allowed and predicting no change gives 0.44. That supports a large change's direction, and not its size. The other quantities are unchecked. No measured shift was compared for Ba.", "limits": "There is no silicon channel, gate metal or fixed charge, and the layer was put at the interface by hand. The potentials have no explicit long-range electrostatics. PET-MAD's energies favour large dipoles more than r²SCAN's do, so it probably exaggerates differences between layers. The slab's free faces can set its gap. The melt's height is fixed by an assumed volume for each oxide, which the added thickness mostly repeats.", "note": "This is one small glass. Its step scatters from glass to glass by 0.6 to 1.2 V, depending on the layer, so only the mean of many is a prediction. A state's shares are as the DFT code divides it among the atoms, and another division would give other shares.", "zero_of_the_shifts": "The blank only adds HfO₂ to HfO₂, which should shift nothing, yet its vacuum step lies 0.26 ± 0.05 V from that of the stack with no layer, for an unknown cause. So the zero of these shifts is unsure by about that much, and those from the blank were mostly more negative than the measured ones.", "threshold_shift_of_all_cells_V": {"mean": -0.731, "standard_error": 0.082, "cells": 128, "mean_from_the_stack_with_no_layer": -0.466}, "r2SCAN": {"vacuum_step_hafnia_less_silica_eV": 0.776, "slab_gap_eV": 2.765, "highest_filled_state_shares": {"O": 0.95, "Si": 0.0, "Hf": 0.05, "Ba": 0.0, "Ta": 0.0}, "lowest_empty_state_shares": {"O": 0.49, "Si": 0.34, "Hf": 0.0, "Ba": 0.01, "Ta": 0.15}, "threshold_shift_V": -2.365, "largest_force_left_eV_per_angstrom": 0.09, "dopants": {"Ba": {"effective_coordination_number": 4.96, "oxygen_bond_angstrom": 2.715, "share_of_its_oxygens_on_Si": 0.29, "share_of_its_oxygens_on_Hf": 0.48}, "Ta": {"effective_coordination_number": 4.47, "oxygen_bond_angstrom": 1.909, "share_of_its_oxygens_on_Si": 0.21, "share_of_its_oxygens_on_Hf": 0.53}}, "Si_O_Si_bridges": 45, "oxygens_on_one_Si": 6, "O_O_bonds": 0}, "structure_from_the_learned_potentials": {"cell_angstrom": [10.5, 10.5, 30.0], "elements": "O Si O O Si O O O O O O O Si Si O O Si Si O O Si O O O O O O Si Si O Si Si O Si Si Si O Si O O O Si Si O O O O O Si Si O O Si Si O O O O O O Si O O O O Si O O O O Si O O O O Hf O O Hf O O O O O O O Hf O O O O O O Hf O O O O Hf O O O Hf Hf O O Hf Hf O O O O O O O O Hf O Hf O Hf Hf O Hf O Hf O Hf O Hf Hf O Hf O O Hf O Hf Hf O O Hf O Hf Ba O O O Ba Ba O Ta O O Ba Ta O O Ta O O O O Ta O O", "tags": "1110101000100111000001001001111110110001010111110001001000010100101100101222221122111122212121221122121111222111111212221222212121112121222112111111111111111111111111", "positions_angstrom": [[0.696, 3.382, 12.234], [2.206, 9.751, 12.064], [7.005, 1.074, 12.21], [10.174, 3.996, 5.352], [5.455, 1.141, 11.672], [6.128, 1.006, 5.829], [5.51, 1.659, 10.149], [4.032, 7.667, 8.453], [0.287, 7.834, 7.667], [8.171, 8.088, 8.017], [3.169, 1.68, 15.596], [9.475, 1.37, 5.743], [5.433, 10.312, 6.724], [3.317, 5.089, 9.516], [9.811, 8.732, 10.075], [4.962, 10.089, 11.594], [9.619, 8.668, 8.417], [2.504, 10.096, 6.985], [2.319, 4.42, 5.73], [2.261, 8.677, 6.183], [0.765, 8.012, 6.123], [6.909, 6.995, 10.095], [1.303, 0.606, 6.612], [10.314, 9.224, 5.512], [8.532, 8.952, 12.522], [5.412, 8.695, 6.406], [7.575, 3.194, 5.653], [7.992, 5.458, 13.142], [4.8, 8.814, 12.565], [4.81, 5.416, 10.111], [7.612, 8.556, 13.825], [8.309, 1.414, 11.301], [10.286, 4.205, 9.936], [4.936, 7.294, 7.149], [5.823, 6.255, 11.057], [9.894, 3.94, 11.483], [6.409, 2.52, 7.956], [6.594, 1.3, 9.017], [6.242, 6.45, 7.596], [2.755, 3.969, 10.578], [8.523, 5.543, 8.575], [9.767, 9.415, 11.588], [10.264, 0.127, 6.396], [8.016, 1.143, 9.724], [9.342, 5.344, 12.151], [2.183, 0.84, 12.017], [6.642, 5.375, 12.145], [5.996, 8.835, 13.634], [9.132, 2.937, 6.06], [0.816, 5.0, 5.984], [6.099, 10.469, 8.207], [2.625, 8.778, 10.791], [6.217, 2.586, 6.331], [9.75, 4.507, 8.449], [3.258, 9.026, 13.174], [9.269, 3.171, 7.664], [0.504, 5.069, 7.582], [4.152, 6.164, 6.272], [0.719, 6.55, 5.419], [4.877, 7.375, 11.804], [3.755, 4.588, 6.503], [2.363, 6.511, 9.624], [2.544, 9.824, 8.577], [3.454, 4.271, 8.066], [0.695, 9.112, 12.35], [7.463, 6.754, 8.589], [8.634, 2.951, 11.579], [4.446, 2.14, 12.397], [3.888, 0.28, 6.583], [4.923, 3.544, 6.004], [2.785, 8.221, 9.297], [9.679, 10.195, 7.859], [8.754, 8.84, 18.668], [2.775, 2.403, 22.628], [0.049, 2.394, 22.823], [4.179, 7.644, 23.118], [2.807, 0.646, 24.579], [8.059, 0.646, 24.58], [10.404, 4.233, 19.263], [1.087, 2.459, 18.922], [0.043, 5.891, 22.828], [8.053, 4.145, 24.594], [1.096, 5.895, 19.04], [7.917, 9.262, 15.241], [6.099, 2.503, 15.42], [3.844, 5.952, 19.035], [9.426, 4.141, 23.119], [2.803, 4.143, 24.589], [0.368, 0.64, 24.638], [4.664, 3.991, 17.24], [2.766, 5.889, 22.631], [8.104, 6.818, 16.545], [8.016, 5.889, 22.633], [7.717, 5.875, 20.492], [8.025, 2.405, 22.633], [0.049, 9.389, 22.82], [3.742, 9.35, 18.992], [3.909, 7.662, 20.988], [1.516, 2.394, 24.211], [8.056, 7.642, 24.584], [6.387, 9.419, 18.902], [5.614, 7.649, 24.648], [5.104, 7.585, 19.217], [7.713, 2.398, 20.475], [1.39, 4.141, 20.751], [6.637, 4.123, 20.747], [4.179, 4.145, 23.118], [6.768, 2.397, 24.216], [5.295, 9.394, 22.827], [3.919, 4.129, 20.939], [9.207, 0.502, 20.703], [6.674, 0.614, 20.758], [6.598, 7.626, 20.678], [3.808, 2.256, 18.974], [9.166, 7.707, 20.986], [0.364, 7.642, 24.643], [7.38, 8.607, 17.124], [5.619, 0.645, 24.641], [9.431, 7.64, 23.116], [5.612, 4.145, 24.647], [7.778, 9.329, 20.472], [4.185, 0.647, 23.115], [2.804, 7.642, 24.586], [6.763, 5.894, 24.219], [5.3, 2.398, 22.826], [5.12, 4.162, 19.248], [5.292, 5.897, 22.832], [2.454, 9.434, 20.55], [2.773, 9.393, 22.63], [2.501, 5.919, 20.524], [10.447, 7.63, 19.282], [9.166, 4.137, 20.943], [1.515, 9.39, 24.211], [9.115, 5.944, 19.057], [8.025, 9.392, 22.631], [2.522, 2.433, 20.508], [0.361, 4.141, 24.645], [9.436, 0.642, 23.113], [6.766, 9.394, 24.213], [0.899, 9.527, 19.077], [10.322, 0.623, 17.319], [1.512, 5.889, 24.215], [3.914, 0.613, 20.997], [5.165, 0.621, 19.323], [5.887, 5.513, 15.721], [0.086, 6.234, 14.697], [1.39, 0.745, 20.697], [8.016, 4.46, 14.363], [1.531, 6.268, 12.76], [2.305, 9.996, 16.725], [9.08, 2.424, 18.962], [10.479, 0.893, 19.136], [9.624, 0.524, 11.563], [6.336, 5.82, 18.922], [8.624, 2.389, 16.064], [9.892, 6.171, 16.373], [7.78, 6.948, 13.795], [6.322, 2.389, 18.937], [4.666, 2.188, 16.499], [5.608, 7.766, 17.132], [5.08, 0.513, 17.265], [2.97, 4.163, 13.377], [0.311, 7.552, 17.18], [2.662, 2.901, 12.167], [1.392, 7.68, 20.76], [10.084, 4.429, 17.09]]}, "structure_after_r2SCAN": {"cell_angstrom": [10.5, 10.5, 30.0], "elements": "O Si O O Si O O O O O O O Si Si O O Si Si O O Si O O O O O O Si Si O Si Si O Si Si Si O Si O O O Si Si O O O O O Si Si O O Si Si O O O O O O Si O O O O Si O O O O Si O O O O Hf O O Hf O O O O O O O Hf O O O O O O Hf O O O O Hf O O O Hf Hf O O Hf Hf O O O O O O O O Hf O Hf O Hf Hf O Hf O Hf O Hf O Hf Hf O Hf O O Hf O Hf Hf O O Hf O Hf Ba O O O Ba Ba O Ta O O Ba Ta O O Ta O O O O Ta O O", "tags": "1110101000100111000001001001111110110001010111110001001000010100101100101222221122111122212121221122121111222111111212221222212121112121222112111111111111111111111111", "positions_angstrom": [[0.71, 3.338, 12.195], [2.206, 9.692, 12.081], [7.024, 0.994, 12.166], [10.174, 3.996, 5.352], [5.466, 1.086, 11.665], [6.128, 1.006, 5.829], [5.514, 1.634, 10.147], [4.032, 7.667, 8.453], [0.287, 7.834, 7.667], [8.171, 8.088, 8.017], [3.126, 1.304, 15.257], [9.475, 1.37, 5.743], [5.433, 10.312, 6.724], [3.297, 5.061, 9.525], [9.853, 8.692, 10.051], [4.946, 10.041, 11.567], [9.619, 8.668, 8.417], [2.504, 10.096, 6.985], [2.319, 4.42, 5.73], [2.261, 8.677, 6.183], [0.765, 8.012, 6.123], [6.894, 6.989, 10.084], [1.303, 0.606, 6.612], [10.314, 9.224, 5.512], [8.531, 8.836, 12.428], [5.412, 8.695, 6.406], [7.575, 3.194, 5.653], [7.969, 5.305, 13.001], [4.811, 8.759, 12.541], [4.798, 5.406, 10.05], [7.61, 8.398, 13.712], [8.328, 1.335, 11.266], [10.332, 4.154, 9.894], [4.936, 7.294, 7.149], [5.817, 6.195, 11.02], [9.91, 3.875, 11.433], [6.409, 2.52, 7.956], [6.594, 1.3, 9.017], [6.242, 6.45, 7.596], [2.767, 3.946, 10.601], [8.523, 5.543, 8.575], [9.786, 9.341, 11.573], [10.264, 0.127, 6.396], [8.023, 1.087, 9.687], [9.307, 5.288, 11.999], [2.171, 0.775, 12.04], [6.613, 5.193, 12.002], [6.025, 8.806, 13.575], [9.132, 2.937, 6.06], [0.816, 5.0, 5.984], [6.099, 10.469, 8.207], [2.613, 8.758, 10.78], [6.217, 2.586, 6.331], [9.75, 4.507, 8.449], [3.267, 8.942, 13.16], [9.269, 3.171, 7.664], [0.504, 5.069, 7.582], [4.152, 6.164, 6.272], [0.719, 6.55, 5.419], [4.888, 7.302, 11.809], [3.755, 4.588, 6.503], [2.36, 6.496, 9.614], [2.544, 9.824, 8.577], [3.454, 4.271, 8.066], [0.7, 9.034, 12.357], [7.463, 6.754, 8.589], [8.667, 2.869, 11.496], [4.459, 2.096, 12.372], [3.888, 0.28, 6.583], [4.923, 3.544, 6.004], [2.78, 8.206, 9.295], [9.679, 10.195, 7.859], [8.798, 8.344, 18.372], [2.827, 1.873, 22.272], [0.101, 1.865, 22.467], [4.231, 7.115, 22.762], [2.859, 0.116, 24.223], [8.111, 0.117, 24.223], [10.466, 3.694, 18.916], [1.131, 1.927, 18.574], [0.095, 5.362, 22.471], [8.105, 3.616, 24.238], [1.135, 5.365, 18.703], [8.008, 9.017, 15.134], [6.054, 2.06, 15.168], [3.886, 5.443, 18.706], [9.478, 3.612, 22.762], [2.855, 3.614, 24.232], [0.42, 0.11, 24.282], [4.627, 3.544, 16.938], [2.819, 5.359, 22.275], [8.099, 6.357, 16.246], [8.068, 5.359, 22.277], [7.783, 5.359, 20.127], [8.078, 1.875, 22.276], [0.102, 8.86, 22.463], [3.777, 8.822, 18.646], [3.945, 7.156, 20.636], [1.569, 1.864, 23.854], [8.108, 7.113, 24.228], [6.416, 8.929, 18.58], [5.667, 7.119, 24.292], [5.126, 7.069, 18.887], [7.74, 1.885, 20.135], [1.435, 3.601, 20.405], [6.682, 3.608, 20.395], [4.231, 3.616, 22.762], [6.82, 1.868, 23.859], [5.348, 8.864, 22.47], [3.963, 3.583, 20.573], [9.25, -0.027, 20.371], [6.704, 0.117, 20.405], [6.641, 7.102, 20.311], [3.832, 1.715, 18.557], [9.198, 7.154, 20.633], [0.417, 7.113, 24.287], [7.403, 8.12, 16.876], [5.671, 0.116, 24.284], [9.483, 7.111, 22.759], [5.664, 3.616, 24.291], [7.806, 8.817, 20.158], [4.237, 0.118, 22.758], [2.856, 7.112, 24.229], [6.815, 5.365, 23.862], [5.352, 1.868, 22.469], [5.169, 3.672, 18.91], [5.344, 5.367, 22.476], [2.5, 8.897, 20.214], [2.826, 8.863, 22.274], [2.536, 5.388, 20.187], [10.493, 7.11, 18.964], [9.209, 3.632, 20.568], [1.568, 8.86, 23.854], [9.156, 5.427, 18.641], [8.078, 8.863, 22.275], [2.573, 1.904, 20.15], [0.414, 3.611, 24.288], [9.488, 0.112, 22.757], [6.818, 8.864, 23.856], [0.948, 8.997, 18.749], [10.362, 0.101, 17.003], [1.564, 5.36, 23.858], [3.953, 0.102, 20.624], [5.189, 0.103, 18.962], [5.807, 5.049, 15.437], [0.023, 5.817, 14.448], [1.427, 0.223, 20.351], [8.008, 4.25, 14.162], [1.546, 6.18, 12.686], [2.341, 9.512, 16.426], [9.117, 1.886, 18.629], [10.523, 0.358, 18.826], [9.638, 0.447, 11.55], [6.387, 5.301, 18.554], [8.567, 1.856, 15.934], [9.855, 5.648, 16.135], [7.685, 6.8, 13.591], [6.362, 1.879, 18.545], [4.605, 1.73, 16.238], [5.61, 7.296, 16.808], [5.008, -0.01, 16.893], [2.994, 4.102, 13.396], [0.337, 7.024, 16.877], [2.673, 2.838, 12.2], [1.433, 7.148, 20.428], [10.114, 3.87, 16.754]]}, "run_times": ["melt and quench of 2 cells with the learned potential PET-MAD, 64 runs (166 atoms): 1,967 to 9,373 s each on 4 vCPUs (AMD EPYC, Intel Xeon).", "r²SCAN relaxation, 128 runs (166 atoms): 128 to 1,095 s each on 16 vCPUs (AMD EPYC, Intel Xeon).", "HSE06 single point, 4 runs (166 atoms): 546 to 1,048 s each on 16 vCPUs (AMD EPYC, Intel Xeon)."]}